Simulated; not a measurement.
{"formula": "YHfZn4", "space_group": "Pmmm", "property": "optical response and colour of a metal", "method": {"name": "r²SCAN", "program": "dft", "known_error": "In our tests on 21 metals, its reflectance near 633 nm missed the measured one by 4 percentage points in the median, but by 19 to 28 in copper, TiN and AuAl₂, and in an earlier test by 38 in VN."}, "notes": ["The spectrum is that of independent particles, without local fields or spin–orbit coupling. The free electrons' damping isn't calculated, but taken as 0.1 eV. The transitions between bands are smeared by 0.1 eV, and their lifetimes, which would smooth peaks and dips, are left out.", "A reflectance is a flat surface's at normal incidence, and the colour is that of its mirror reflection in daylight. They and ε are means over polarisations. The film is free-standing and has that mean ε, and the sunlight is AM1.5G. The sphere is far smaller than the wavelength, and a value for a range is a mean over photon energy. The dip is the lowest clear local minimum from 390 to 750 nm, and its place is only rough.", "The lowest plasmon is taken as the first energy at which ε₁ rises through zero with an ε₂ under 2, or under 5 if that zero is sharp. The strongest peak of energy loss can lie far higher. Over 8 eV ε₁ often grazes zero, so the plasmon can be many eV wide, and another zero could have counted. Its energy hasn't been tested against measurement."], "structure": {"cell": {"a": 3.293, "b": 4.337, "c": 7.562}, "sites": [["Y", "1a", 0, 0, 0], ["Hf", "1g", 0, 0.5, 0.5], ["Zn", "2s", 0.5, 0, 0.3405], ["Zn", "2t", 0.5, 0.5, 0.1764]], "relaxed_in": "r²SCAN", "starting_structure": "a calculated one from the Alexandria database"}, "values": {"unscreened_plasma_energy_of_free_electrons_eV": 4.54, "least_unscreened_plasma_energy_over_polarisations_eV": 3.91, "polarisation_of_plasmon_and_onset": "along a", "lowest_plasmon_eV": 14.45, "interband_onset_eV": null, "reflectance_percent": {"450 nm": 37, "550 nm": 48, "633 nm": 55, "650 nm": 56}, "permittivity_at_633_nm": {"ε1": -5.2, "ε2": 14}, "dip_in_reflectance": {"wavelength_nm": 420, "reflectance_percent": 36}, "interband_ε2": {"0.5 eV": 72, "0.75 eV": 24, "1 eV": 18, "1.25 eV": 22, "1.5 eV": 21, "2 eV": 14, "3 eV": 8.5, "5 eV": 11}, "plasmonic_quality_−ε1/ε2_at_633_nm": 0.36, "colour_CIELAB": {"L*": 75, "a*": 3, "b*": 12, "C*": 13}, "sunlight_absorbed_by_an_opaque_piece_percent": 44, "daylight_through_a_10_nm_film_percent": 39, "width_of_hyperbolic_range_eV": 0.0, "absorption_of_a_small_sphere_in_water_um2_per_um3": {"400 to 700 nm": 21, "700 to 1350 nm": 6.7}, "mean_interband_ε2_from_800_to_2500_nm": 27}, "ground_state": {"method": "r²SCAN", "program": "dft", "energy_above_hull_meV_per_atom": 48, "magnetic_order": "none"}, "notes_on_the_results": {"notes": ["The free electrons' plasma energy is 4.54 eV (5.5 along a, 4.0 along b and 3.9 along c). The plasmon is given for light polarised along a, where the crystal conducts best. That polarisation's ε₁ first rises through zero at 3.38 eV, but with an ε₂ of 6.9 that is too damped to count as a plasmon. The lowest zero that is sharp, or has little loss, is the plasmon at 14.45 eV.", "Up to 8 eV, the mean ε₂ of the transitions between bands has a local peak of 12 at 4.1 eV. For light polarised along a, the ε₂ of the transitions between bands is already over 1 at 0.3 eV, the lowest energy that is looked at, so no onset is given. A clear window, in which it stays under 1 just above the plasmon, is looked for only where the plasmon lies under 5 eV.", "At 633 nm, by axis, ε is −8.8 + 22i along a, −3.5 + 10i along b and −3.2 + 11i along c. Depending on the polarisation, it reflects 64% along a, 51% along b and 51% along c, a contrast of 13 points.", "The absorption of a small sphere of it in water has no strong, clear peak between 0.5 and 5 eV, but rises to 52 μm² per μm³ by 5 eV. The sphere's plasmon needs ε₁ near −3.5 and a small ε₂.", "From 2.28 eV to 3.38 eV, ε₁ is negative for one polarisation and positive for another, and that is the widest of several such stretches. But to count as hyperbolic it has to be larger in size than ε₂ in both, and no such range is 0.05 eV wide. Within that stretch it comes nearest at 2.61 eV, where ε is −4.4 + 8.9i along a, 3.7 + 7.5i along b and 3.4 + 7.4i along c."]}, "run_times": {"this_property": ["r²SCAN single point with independent-particle optics (6 atoms, 504 k-points, 252-point k-mesh for the optics, 88 bands, k·p interpolation between the k-points): 45 s on 4 vCPUs (AMD EPYC)."]}}